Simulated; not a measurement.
{"formula": "RbPBr3", "space_group": "P-1", "property": "band gap", "method": {"name": "HSE06, without phonons or spin–orbit coupling, but for the values that name the coupling", "program": "dft", "known_error": "In our tests on 150 semiconductors to which it gave 1 to 4 eV, HSE06 missed the measured gap by 0.3 eV on average, and was up to about 1 eV too narrow in ionic ones."}, "notes": ["HSE06's band edges were sought on its k-mesh, at points where the ground state's bands lie at or near their edges, and where its own levels pointed to a narrower gap. So a place that symmetry doesn't fix is usually taken from those bands, and is only rough.", "Coordinates of k are in the reciprocal axes of the conventional cell."], "caution": "The crystal's structure or ground state is in some doubt; see the notes after the results.", "structure": {"cell": {"a": 6.369, "b": 6.811, "c": 8.207, "alpha": 107.08, "beta": 98.4, "gamma": 92.26}, "sites": [["Rb", "2i", 0.2184, 0.2451, 0.4608], ["P", "2i", 0.4455, 0.9316, 0.8571], ["Br", "2i", 0.1673, 0.1257, 0.8529], ["Br", "2i", 0.2575, 0.7186, 0.4003], ["Br", "2i", 0.2875, 0.6445, 0.881]], "relaxed_in": "r²SCAN+rVV10", "starting_structure": "a calculated one from the Alexandria database"}, "values": {"band_gap_eV": 3.26, "gap_type": "indirect", "valence_top_at": "zone-boundary point k = (0.5, 0, −0.5)", "conduction_bottom_at": "zone-boundary point k = (0.5, 0, 0)", "least_direct_gap_eV": 3.47, "least_direct_gap_at": "near k = (0.33, 0, 0.17)", "band_gap_with_spin_orbit_eV": 3.22}, "ground_state": {"method": "r²SCAN+rVV10", "program": "dft", "energy_above_hull_meV_per_atom": 60, "band_gap_eV": 2.51, "magnetic_order": "none"}, "notes_on_the_results": {"notes": ["The gap with spin–orbit coupling is HSE06's, less the 0.04 eV that the coupling takes from the gap in r²SCAN on this structure.", "The remaining notes are on the crystal's structure and ground state.", "The crystal's relaxation moved far from the starting structure."]}, "run_times": {"this_property": ["HSE06 single point with band energies (10 atoms, 32 k-points, bands at 5 k-points): 20 s on 16 vCPUs (Intel Xeon).", "r²SCAN single point (10 atoms, 32 k-points): 9 s on 4 vCPUs (Intel Xeon).", "r²SCAN single point (10 atoms, 120 k-points): 7 s on 16 vCPUs (Intel Xeon).", "r²SCAN single point with band energies, 2 runs (10 atoms, 32 k-points): 9 s (bands at 59 k-points) and 15 s (bands at 118 k-points) on 16 vCPUs (Intel Xeon).", "r²SCAN single point with band energies (10 atoms, 32 k-points, bands at 30 k-points): 11 s on 4 vCPUs (Intel Xeon).", "r²SCAN+SOC single point with band energies (10 atoms, 32 k-points, with a search for the band edges over many further k-points): 14 s on 16 vCPUs (Intel Xeon).", "Together these used 19 vCPU-minutes.", "Of these, the runs added for a study of the band edges with spin–orbit coupling (methods run: r²SCAN, r²SCAN+SOC) used 13 vCPU-minutes.", "A calculation may also rest on runs that weren't added for it."]}}